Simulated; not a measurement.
{"formula": "Rb2(N3)I", "space_group": "P4/mbm", "property": "effective masses", "method": {"name": "r²SCAN+rVV10 without spin–orbit coupling or phonons, as the bare bands' conductivity masses, averaged over each edge's carriers at 300 K", "program": "The DFT code and BoltzTraP2 26.3.1", "known_error": "In our tests against HSE06 with spin–orbit coupling, r²SCAN's mean masses were 8% off for the electrons of 12 semiconductors and 13% off for the holes of nine, which were mostly too light."}, "notes": ["A carrier's mass is the harmonic mean over directions.", "The distance to the next band is the least at one k-point, among the states within 0.1 eV of the edge.", "Spin–orbit coupling on its heavy atoms can change the masses markedly.", "The remaining notes are on the crystal's structure and ground state.", "r²SCAN makes azides too stable beside N₂. So an azide can seem stable though the real one would release energy by giving off N₂.", "The gap in r²SCAN+rVV10 is typically 20 to 30% too narrow, by our tests.", "With spin–orbit coupling a gap in r²SCAN+rVV10 is usually too narrow, so it needn't be nearer the real one than the gap without."], "caution": "Some of these results are doubtful; see the notes after them.", "values": {"electron_mass_mₑ": 0.76, "electron_masses_by_direction_mₑ": {"in the ab plane": 0.55, "along c": 2.8}, "electron_density_of_states_mass_mₑ": 0.92, "effective_density_of_conduction_states_at_300_K_per_cm3": 2.2e+19, "conduction_bottom_at": "Z", "distance_to_the_next_conduction_band_eV": 0.12, "hole_mass_mₑ": 2.7, "hole_masses_by_direction_mₑ": {"in the ab plane": 1.9, "along c": 27}, "hole_density_of_states_mass_mₑ": 7.6, "effective_density_of_valence_states_at_300_K_per_cm3": 5.3e+20, "valence_top_at": "Z", "distance_to_the_next_valence_band_eV": 0.0}, "structure": {"cell": {"a": 6.218, "c": 7.924}, "sites": [["Rb", "4e", 0, 0, 0.2631], ["N", "2c", 0, 0.5, 0.5], ["N", "4h", 0.1339, 0.6339, 0.5], ["I", "2d", 0, 0.5, 0]], "relaxed_in": "r²SCAN+rVV10", "starting_structure": "a calculated one from the Materials Project"}, "ground_state": {"method": "r²SCAN+rVV10", "program": "dft", "energy_above_hull_meV_per_atom": 0, "magnetic_order": "none"}, "notes_on_the_results": {"notes": ["HSE06 puts the valence top at A, so the holes' masses may differ from these."]}, "run_times": {"this_property": ["r²SCAN+rVV10 single point with band energies, 2 runs (12 atoms, 36 k-points): 9 s (bands at 1 k-point) and 11 s (bands at 30 k-points) on 4 vCPUs (AMD EPYC).", "r²SCAN+rVV10 single point with band energies, 5 runs (12 atoms, 36 k-points): from 11 s (bands at 154 k-points) to 18 s (bands at 320 k-points) on 16 vCPUs (AMD EPYC), summing to 67 s.", "BoltzTraP2, band interpolation and Boltzmann transport (12 atoms, 8 bands, 619 irreducible k-points): 16 s on 4 vCPUs (Intel Xeon).", "Together these used 20 vCPU-minutes."]}}